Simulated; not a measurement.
{"material": "amorphous Ta₆₁Sr₃₉ oxide", "nominal_atomic_percent": {"O": 65.69, "Sr": 13.38, "Ta": 20.93}, "how_its_cells_were_made": "The learned potential PET-MAD-S 1.6 cooled 6 melts of about 97 atoms (starting temperature 4300 to 4400 K) at 95 to 97 K/ps, with its pressure corrected to DFT's, to 45% of their starting temperature, and then to 300 K in a few ps. VASP, in r²SCAN+rVV10 without spin, then relaxed each glass's atoms and volume at 0 K. Springs kept the hot anions from pairing. So fast a quench leaves more disorder than a real glass has, and the composition may really crystallise or unmix.", "cell": "Number 6 of 6. One cell's values scatter about the glass's.", "atoms_in_the_cell": {"O": 63, "Sr": 13, "Ta": 20}, "structure": {"method": "A learned potential's quench, last relaxed in r²SCAN+rVV10 by our DFT code.", "cubic_cell_side_angstrom": 11.253, "positions_angstrom": {"O": [[7.96, 10.54, 1.35], [2.38, 9.87, 9.52], [8.15, 5.46, 9.9], [10.97, 10.55, 9.24], [8.54, 2.99, 4.81], [10.17, 1.38, 7.49], [5.96, 5.1, 0.11], [8.32, 0.49, 4.05], [0.17, 8.26, 10.58], [10.82, 5.75, 9.1], [3.85, 3.22, 3.18], [4.5, 2.28, 6.93], [5.78, 5.72, 8.45], [7.27, 7.87, 8.89], [4.58, 7.2, 9.98], [5.92, 2.11, 4.41], [5.41, 10.81, 3.48], [6.03, 5.92, 5.7], [7.07, 4.25, 2.86], [8.21, 7.96, 6.26], [3.11, 8.63, 4.84], [3.82, 7.78, 1.83], [8.3, 11.2, 9.5], [2.07, 7.31, 8.64], [10.72, 0.37, 2.31], [3.54, 1.44, 9.85], [1.19, 2.75, 8.69], [10.91, 1.83, 5.23], [1.75, 3.74, 6.0], [3.87, 3.25, 0.33], [10.35, 7.01, 5.0], [2.08, 9.87, 2.41], [1.68, 0.87, 6.84], [8.88, 2.21, 2.01], [2.26, 4.96, 1.69], [2.31, 5.13, 10.05], [10.35, 3.98, 0.74], [9.16, 2.93, 9.33], [3.61, 6.17, 4.14], [10.19, 9.07, 1.72], [8.83, 9.0, 3.87], [8.21, 5.35, 7.25], [0.93, 7.24, 2.67], [7.03, 7.75, 0.31], [3.94, 4.0, 8.72], [4.64, 10.67, 7.02], [5.07, 10.84, 11.21], [10.53, 4.04, 7.04], [6.02, 1.8, 1.81], [7.54, 1.46, 6.8], [5.77, 8.08, 4.07], [10.5, 1.19, 11.08], [3.42, 1.09, 1.71], [1.41, 2.54, 0.2], [9.44, 6.35, 2.45], [0.89, 2.53, 2.69], [11.12, 8.5, 7.33], [6.31, 2.14, 10.31], [9.21, 10.55, 6.16], [5.45, 8.16, 6.89], [3.4, 0.91, 4.69], [3.49, 6.13, 6.92], [11.23, 9.38, 4.53]], "Sr": [[1.64, 11.06, 0.25], [8.94, 9.08, 10.67], [0.49, 5.96, 0.24], [8.36, 5.49, 4.63], [6.66, 10.06, 5.49], [0.86, 6.07, 6.72], [6.35, 3.15, 8.17], [4.8, 9.54, 9.13], [4.76, 5.47, 2.09], [4.07, 4.12, 5.44], [1.13, 0.23, 4.09], [7.86, 3.65, 0.28], [5.81, 9.24, 1.73]], "Ta": [[0.56, 2.59, 6.77], [0.94, 8.84, 9.04], [9.19, 10.55, 2.64], [9.45, 4.68, 8.6], [7.47, 2.52, 3.33], [9.98, 8.84, 5.85], [9.04, 1.25, 5.82], [10.36, 7.74, 3.1], [2.54, 8.23, 3.04], [2.59, 3.16, 9.87], [9.82, 0.84, 9.31], [3.55, 0.8, 6.57], [4.68, 1.2, 3.21], [10.74, 2.31, 1.35], [3.64, 5.97, 8.81], [4.94, 1.44, 0.03], [6.92, 6.91, 7.26], [2.51, 3.19, 1.82], [4.59, 7.34, 5.25], [6.5, 6.5, 10.31]]}}, "density": {"method": "The volume that VASP's r²SCAN+rVV10 gave after the learned potential's quench.", "known_error": "It was 4% from the measured density (root mean square) in 45 oxide glasses and dense films.", "g_per_cm3": 6.72}, "thermal_conductivity": {"method": "Calculated by the harmonic theory of Allen and Feldman, in r²SCAN+rVV10 without spin, by our plane-wave PAW DFT code. That relaxed the cell's atoms again at its volume, to 0.003 eV/Å, and found its force constants by perturbation theory, at 500 eV and Γ. They were interpolated to 4×4×4 wavevectors, with the long-ranged forces of the Born charges. A mode's diffusivity sums its couplings to the others by the heat flux, and we gave that sum's delta function a Gaussian's standard deviation of 0.99 meV, which is four spacings of the lower half of the modes. The modes have Bose–Einstein statistics, and the structure is frozen at every temperature. Anharmonicity, the long free paths of sound waves, any electrons' heat and a film's interfaces are left out.", "known_error": "It usually reads low, and it failed its check on films. For about 55 bulk oxide glasses at room temperature, it gave a median 0.8 of the measured value, and 0.65 to 1.1 for eight in ten. About a quarter of those were measured as diffusivities, which we multiplied by our own heat capacities. For 19 oxide and nitride films the median was 0.8 too, but that range was 0.5 to 1.6, and it predicted the changes between one laboratory's films no better than assuming none. In–Zn and In–Ga–Zn oxides read 0.45 to 0.75, and no oxide of Hf or Zr could be checked. Other temperatures are nearly unchecked, and the cold values can be much lower still, as Si₃N₄'s was at 100 K.", "at_300_k_w_per_m_k": 0.584, "along_x_y_and_z_at_300_k_w_per_m_k": [0.611, 0.578, 0.562], "by_temperature_w_per_m_k": {"100 K": 0.335, "150 K": 0.431, "200 K": 0.498, "250 K": 0.548, "300 K": 0.584, "400 K": 0.63, "500 K": 0.657, "600 K": 0.673}}, "dielectric_response": {"method": "Perturbation theory in r²SCAN+rVV10 by our DFT code, on a shifted 2×2×2 mesh, with the ions' part from the harmonic modes at Γ. One soft mode can dominate that part in a cell.", "known_error": "These weren't themselves checked against measurements. In 356 oxide cells both constants were a median 2% above those of a method in VASP, whose static constant erred by about 25% against measured oxides. That one was 1.6 to 1.8 times too high for five of nine films with much La or Zr, and only 0.4 to 0.6 of the four highest measured constants, those of Nb₂O₅, SrTa₂O₆, LaLuO₃ and a bismuth borate.", "electronic_dielectric_constant": 3.66, "static_dielectric_constant": 15.5, "mean_born_charges_e": {"O": -2.22, "Sr": 2.64, "Ta": 5.28}}, "run_times": ["r²SCAN+rVV10 relaxation, perturbation theory with a field and Allen–Feldman sums in our DFT code (96 atoms): 549 s on 16 vCPUs (AMD EPYC)."]}